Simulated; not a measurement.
{"formula": "NaBaCrH6", "space_group": "F-43m", "property": "effective masses", "method": {"name": "r²SCAN without spin–orbit coupling or phonons, as the bare bands' conductivity masses, averaged over each edge's carriers at 300 K", "program": "The DFT code and BoltzTraP2 26.3.1", "known_error": "We have no test on magnets or on bands as narrow as its holes', whose masses depend strongly on the functional, and whose real carriers often hop as small polarons."}, "notes": ["The distance to the next band is the least at one k-point, among the states within 0.1 eV of the edge.", "The masses are averaged over magnetic domains.", "Spin–orbit coupling splits a degenerate valence top, and in our tests on nine cubic crystals made the holes' density-of-states mass 1.8 times lighter.", "The moments are held in their order, which a real crystal may have lost at 300 K. Another order, even of nearly the same energy, can halve or double a heavy mass.", "Values are capped at 50 mₑ. A heavier mass is only rough, and the interpolation's noise can make it far too light.", "The remaining notes are on the crystal's structure and ground state.", "r²SCAN can choose the wrong magnetic order, or give one to a crystal that really has none."], "caution": "Some of these results are doubtful; see the notes after them.", "structure": {"cell": {"a": 7.803}, "sites": [["Na", "4a", 0, 0, 0], ["Ba", "4b", 0.5, 0.5, 0.5], ["Cr", "4c", 0.25, 0.25, 0.25], ["H", "24g", 0.0292, 0.25, 0.25]], "relaxed_in": "r²SCAN", "starting_structure": "a calculated one, made by putting other elements into a structure from the Materials Project or the Crystallography Open Database and relaxing it with the learned potential PET-OMat"}, "values": {"electron_mass_mₑ": 1.7, "electron_density_of_states_mass_mₑ": 1.9, "effective_density_of_conduction_states_at_300_K_per_cm3": 6.7e+19, "distance_to_the_next_conduction_band_of_its_spin_eV": 0.44, "hole_mass_mₑ": "over 50", "hole_density_of_states_mass_mₑ": "over 50", "distance_to_the_next_valence_band_of_its_spin_eV": 0.0}, "ground_state": {"method": "r²SCAN", "program": "dft", "energy_above_hull_meV_per_atom": 0, "magnetic_order": "antiferromagnetic"}, "notes_on_the_results": {"notes": ["Holes: 86 mₑ in all directions. Their density-of-states mass, with all bands and valleys, is 51 mₑ. Two bands of one spin meet at the edge, to within 5 meV.", "HSE06 puts a band edge in another valley, so the masses may differ from these.", "The magnetic cell is twice as large as the crystal's primitive cell. That folds the bands, so the next band can be the same one, brought from another wavevector.", "The remaining notes are on the crystal's structure and ground state.", "Without a U, the gap in r²SCAN of a compound with moments on an open d shell can be several times too narrow."]}, "run_times": {"this_property": ["r²SCAN single point with band energies, 6 runs (18 atoms, 216 k-points, spin-polarised): from 9 s (bands at 14 k-points) to 54 s (bands at 320 k-points) on 16 vCPUs, summing to 2.9 min.", "BoltzTraP2, band interpolation and Boltzmann transport (18 atoms, 12 bands, 317 irreducible k-points): 14 s on 4 vCPUs (AMD EPYC).", "Together these used 47 vCPU-minutes."]}}